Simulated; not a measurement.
{"material": "amorphous Al₀.₅Hf₀.₅O₁.₅N₀.₁₇ on 4H-SiC", "family": "amorphous insulators on GaN and silicon carbide", "design": {"channel": "4H-SiC", "host": "Al", "guest": "Hf", "share": 0.5, "nitrogen": 0.1}, "what": "one periodic stack of amorphous Al₀.₅Hf₀.₅O₁.₅N₀.₁₇ and 4H-SiC(0001), with two interfaces", "formula": "Al20Hf20C120H24N8O70Si120", "method": "Quenched from the melt with the learned potential PET-MAD, and partly relaxed in r²SCAN with the channel's inner planes held. The barriers use this stack's line-up, HSE06 edges for the channel, and dielectric-dependent PBE0 edges for the vibrating glass. The channel is two mirrored halves, whose backs are capped with hydrogen and face each other across a gap.", "check_against_measurements": {"summary": "Barriers for holes were compared with 18 photoemission values from three groups, mostly of simple oxides on GaN. A change of insulator within one group's values was 0.63 eV off, against 1.03 eV for predicting no change, but among the metal oxides alone it was hardly better than predicting no change. Barriers for electrons failed the same check (1.6 eV off, no better than no change), and oxynitrides, the interface's own dipole and the other properties are unchecked.", "properties": {"barrier for holes": {"bar": "missed, with an error in a change of 0.63 eV, where 0.5 was allowed and predicting no change gives 1.03", "least_change_taken_as_resolved": "0.65 eV"}}, "failed": {"barrier for electrons": "an error in a change of 1.63 eV, against a bar of 0.50 and 1.60 for predicting no change"}}, "known_limit": "Against 12 measured cases on GaN and SiC, ten of this method's conduction edges were within about 0.8 eV, as often high as low. MgO's was about 3 eV too low, and that of an oxide of Al and Ti 1.5 eV too high. So a change in the barrier for electrons between insulators was no better than predicting none.", "caveats": ["By our own rule, a cell is partly crystallised if its cations' strongest Bragg peak is over half a perfect crystal's. Glassy ones have 0.15 to 0.4 of it, and some lie between.", "The hybrid's gaps of these glasses can miss those of real films by about 2 eV either way. Silica's is 9.9 eV against a measured 8.9 (Afanas'ev and Stesmans, 2000), and MgO's barriers on GaN are 2.3 eV for holes and 0.1 for electrons, against a measured 1.2 and 2.8 (Supardan and colleagues, 2019)."], "against_photoemission": "This very pair wasn't compared. In the check's Al₂Hf₂O₇ on 4H-SiC, the insulator's conduction edge over the channel's valence edge is 0.24 eV below one group's measured value, and the barrier for holes is 1.01 eV above one group's measured value. Nitrogen moves the valence edge, and this design may miss by another amount.", "quench_ps": 13.8, "partly_crystallised": false, "strongest_bragg_peak_of_the_cations": 0.213, "barriers_ev": {"electrons": 1.005, "holes": 1.605}, "r2scan_gap_at_one_k_point_ev": 2.262, "largest_force_left_ev_angstrom": 0.046, "structure_from_learned_potential": {"lattice_angstrom": [[9.228, 5.328, 0.0], [-9.228, 5.328, 0.0], [0.0, 0.0, 44.861]], "sites_fractional": [["Si", 0.0024, 0.5076, 0.6093], ["Si", 0.1686, 0.8382, 0.6123], ["Si", 0.0006, 0.0047, 0.6109], ["Si", 0.1651, 0.3376, 0.6101], ["Si", 0.3343, 0.6737, 0.6125], ["Si", 0.3316, 0.1717, 0.6121], ["Si", 0.499, 0.5044, 0.61], ["Si", 0.6684, 0.8377, 0.6115], ["Si", 0.5033, 0.0042, 0.614], ["Si", 0.6651, 0.3393, 0.6116], ["Si", 0.835, 0.6721, 0.61], ["Si", 0.833, 0.1717, 0.6107], ["C", 0.1694, 0.6736, 0.5971], ["C", 0.3362, 0.0047, 0.5987], ["C", 0.1667, 0.1707, 0.5966], ["C", 0.3331, 0.5062, 0.5973], ["C", 0.5013, 0.8384, 0.598], ["C", 0.4985, 0.3368, 0.597], ["C", 0.6667, 0.6708, 0.5969], ["C", 0.8341, 0.0049, 0.5972], ["C", 0.6655, 0.1706, 0.5978], ["C", 0.8327, 0.5036, 0.5965], ["C", 0.0029, 0.838, 0.5972], ["C", 0.9986, 0.3371, 0.5967], ["Si", 0.1676, 0.6685, 0.5549], ["Si", 0.3342, 0.0007, 0.5557], ["Si", 0.1669, 0.1672, 0.5548], ["Si", 0.3334, 0.5015, 0.555], ["Si", 0.5, 0.8345, 0.5555], ["Si", 0.4996, 0.3335, 0.5549], ["Si", 0.6664, 0.6674, 0.5548], ["Si", 0.8334, 0.0009, 0.5549], ["Si", 0.6658, 0.1668, 0.5553], ["Si", 0.8328, 0.5003, 0.5546], ["Si", 0.001, 0.8342, 0.555], ["Si", 0.9993, 0.3334, 0.5546], ["C", 0.1667, 0.5, 0.5408], ["C", 0.3333, 0.8333, 0.5408], ["C", 0.1667, 1.0, 0.5408], ["C", 0.3333, 0.3333, 0.5408], ["C", 0.5, 0.6667, 0.5408], ["C", 0.5, 0.1667, 0.5408], ["C", 0.6667, 0.5, 0.5408], ["C", 0.8333, 0.8333, 0.5408], ["C", 0.6667, 1.0, 0.5408], ["C", 0.8333, 0.3333, 0.5408], ["C", 0.0, 0.6667, 0.5408], ["C", 0.0, 0.1667, 0.5408], ["Si", 0.1667, 0.5, 0.4986], ["Si", 0.3333, 0.8333, 0.4986], ["Si", 0.1667, 1.0, 0.4986], ["Si", 0.3333, 0.3333, 0.4986], ["Si", 0.5, 0.6667, 0.4986], ["Si", 0.5, 0.1667, 0.4986], ["Si", 0.6667, 0.5, 0.4986], ["Si", 0.8333, 0.8333, 0.4986], ["Si", 0.6667, 1.0, 0.4986], ["Si", 0.8333, 0.3333, 0.4986], ["Si", 0.0, 0.6667, 0.4986], ["Si", 0.0, 0.1667, 0.4986], ["C", 0.1667, 0.6667, 0.4846], ["C", 0.3333, 0.0, 0.4846], ["C", 0.1667, 0.1667, 0.4846], ["C", 0.3333, 0.5, 0.4846], ["C", 0.5, 0.8333, 0.4846], ["C", 0.5, 0.3333, 0.4846], ["C", 0.6667, 0.6667, 0.4846], ["C", 0.8333, 0.0, 0.4846], ["C", 0.6667, 0.1667, 0.4846], ["C", 0.8333, 0.5, 0.4846], ["C", 0.0, 0.8333, 0.4846], ["C", 0.0, 0.3333, 0.4846], ["Si", 0.1667, 0.6667, 0.4425], ["Si", 0.3333, 0.0, 0.4425], ["Si", 0.1667, 0.1667, 0.4425], ["Si", 0.3333, 0.5, 0.4425], ["Si", 0.5, 0.8333, 0.4425], ["Si", 0.5, 0.3333, 0.4425], ["Si", 0.6667, 0.6667, 0.4425], ["Si", 0.8333, 0.0, 0.4425], ["Si", 0.6667, 0.1667, 0.4425], ["Si", 0.8333, 0.5, 0.4425], ["Si", 0.0, 0.8333, 0.4425], ["Si", 0.0, 0.3333, 0.4425], ["C", 1.0, 0.5, 0.4286], ["C", 0.1667, 0.8333, 0.4286], ["C", 0.0, 0.0, 0.4286], ["C", 0.1667, 0.3333, 0.4286], ["C", 0.3333, 0.6667, 0.4286], ["C", 0.3333, 0.1667, 0.4286], ["C", 0.5, 0.5, 0.4286], ["C", 0.6667, 0.8333, 0.4286], ["C", 0.5, 1.0, 0.4286], ["C", 0.6667, 0.3333, 0.4286], ["C", 0.8333, 0.6667, 0.4286], ["C", 0.8333, 0.1667, 0.4286], ["Si", 1.0, 0.5, 0.3864], ["Si", 0.1667, 0.8333, 0.3864], ["Si", 0.0, 0.0, 0.3864], ["Si", 0.1667, 0.3333, 0.3864], ["Si", 0.3333, 0.6667, 0.3864], ["Si", 0.3333, 0.1667, 0.3864], ["Si", 0.5, 0.5, 0.3864], ["Si", 0.6667, 0.8333, 0.3864], ["Si", 0.5, 1.0, 0.3864], ["Si", 0.6667, 0.3333, 0.3864], ["Si", 0.8333, 0.6667, 0.3864], ["Si", 0.8333, 0.1667, 0.3864], ["C", 0.1667, 0.6667, 0.3723], ["C", 0.3333, 0.0, 0.3723], ["C", 0.1667, 0.1667, 0.3723], ["C", 0.3333, 0.5, 0.3723], ["C", 0.5, 0.8333, 0.3723], ["C", 0.5, 0.3333, 0.3723], ["C", 0.6667, 0.6667, 0.3723], ["C", 0.8333, 0.0, 0.3723], ["C", 0.6667, 0.1667, 0.3723], ["C", 0.8333, 0.5, 0.3723], ["C", 0.0, 0.8333, 0.3723], ["C", 0.0, 0.3333, 0.3723], ["H", 0.1667, 0.6667, 0.3485], ["H", 0.3333, 0.0, 0.3485], ["H", 0.1667, 0.1667, 0.3485], ["H", 0.3333, 0.5, 0.3485], ["H", 0.5, 0.8333, 0.3485], ["H", 0.5, 0.3333, 0.3485], ["H", 0.6667, 0.6667, 0.3485], ["H", 0.8333, 0.0, 0.3485], ["H", 0.6667, 0.1667, 0.3485], ["H", 0.8333, 0.5, 0.3485], ["H", 0.0, 0.8333, 0.3485], ["H", 0.0, 0.3333, 0.3485], ["Si", 0.9965, 0.4979, 0.002], ["Si", 0.1703, 0.8333, 0.9995], ["Si", 0.0033, 0.0046, 0.9993], ["Si", 0.1658, 0.3342, 0.0003], ["Si", 0.3278, 0.6629, 0.0005], ["Si", 0.3317, 0.1655, 0.9999], ["Si", 0.499, 0.5005, 0.0009], ["Si", 0.671, 0.8336, 0.0015], ["Si", 0.5049, 0.9966, 0.0003], ["Si", 0.6594, 0.3258, 0.9985], ["Si", 0.8313, 0.665, 0.0005], ["Si", 0.8357, 0.1664, 0.0004], ["C", 0.1649, 0.6669, 0.0147], ["C", 0.3369, 0.0003, 0.0132], ["C", 0.1682, 0.1684, 0.014], ["C", 0.3317, 0.4995, 0.014], ["C", 0.4993, 0.8289, 0.0139], ["C", 0.4974, 0.332, 0.0135], ["C", 0.6667, 0.666, 0.0148], ["C", 0.8363, 0.0008, 0.0144], ["C", 0.6677, 0.1649, 0.0137], ["C", 0.8271, 0.4955, 0.0135], ["C", 0.0022, 0.8347, 0.0124], ["C", 0.9998, 0.3322, 0.0147], ["Si", 0.1665, 0.6672, 0.0565], ["Si", 0.3341, 0.0001, 0.0559], ["Si", 0.167, 0.1671, 0.0562], ["Si", 0.3328, 0.4998, 0.0563], ["Si", 0.4997, 0.8325, 0.0563], ["Si", 0.4995, 0.333, 0.056], ["Si", 0.6667, 0.6665, 0.0566], ["Si", 0.8342, 0.0003, 0.0563], ["Si", 0.6669, 0.1666, 0.056], ["Si", 0.8315, 0.4988, 0.0559], ["Si", 0.0006, 0.8338, 0.0556], ["Si", 0.9999, 0.3328, 0.0565], ["C", 0.1667, 0.5, 0.07], ["C", 0.3333, 0.8333, 0.07], ["C", 0.1667, 1.0, 0.07], ["C", 0.3333, 0.3333, 0.07], ["C", 0.5, 0.6667, 0.07], ["C", 0.5, 0.1667, 0.07], ["C", 0.6667, 0.5, 0.07], ["C", 0.8333, 0.8333, 0.07], ["C", 0.6667, 1.0, 0.07], ["C", 0.8333, 0.3333, 0.07], ["C", 0.0, 0.6667, 0.07], ["C", 0.0, 0.1667, 0.07], ["Si", 0.1667, 0.5, 0.1123], ["Si", 0.3333, 0.8333, 0.1123], ["Si", 0.1667, 1.0, 0.1123], ["Si", 0.3333, 0.3333, 0.1123], ["Si", 0.5, 0.6667, 0.1123], ["Si", 0.5, 0.1667, 0.1123], ["Si", 0.6667, 0.5, 0.1123], ["Si", 0.8333, 0.8333, 0.1123], ["Si", 0.6667, 1.0, 0.1123], ["Si", 0.8333, 0.3333, 0.1123], ["Si", 0.0, 0.6667, 0.1123], ["Si", 0.0, 0.1667, 0.1123], ["C", 0.1667, 0.6667, 0.1263], ["C", 0.3333, 0.0, 0.1263], ["C", 0.1667, 0.1667, 0.1263], ["C", 0.3333, 0.5, 0.1263], ["C", 0.5, 0.8333, 0.1263], ["C", 0.5, 0.3333, 0.1263], ["C", 0.6667, 0.6667, 0.1263], ["C", 0.8333, 0.0, 0.1263], ["C", 0.6667, 0.1667, 0.1263], ["C", 0.8333, 0.5, 0.1263], ["C", 0.0, 0.8333, 0.1263], ["C", 0.0, 0.3333, 0.1263], ["Si", 0.1667, 0.6667, 0.1684], ["Si", 0.3333, 0.0, 0.1684], ["Si", 0.1667, 0.1667, 0.1684], ["Si", 0.3333, 0.5, 0.1684], ["Si", 0.5, 0.8333, 0.1684], ["Si", 0.5, 0.3333, 0.1684], ["Si", 0.6667, 0.6667, 0.1684], ["Si", 0.8333, 0.0, 0.1684], ["Si", 0.6667, 0.1667, 0.1684], ["Si", 0.8333, 0.5, 0.1684], ["Si", 0.0, 0.8333, 0.1684], ["Si", 0.0, 0.3333, 0.1684], ["C", 1.0, 0.5, 0.1823], ["C", 0.1667, 0.8333, 0.1823], ["C", 0.0, 0.0, 0.1823], ["C", 0.1667, 0.3333, 0.1823], ["C", 0.3333, 0.6667, 0.1823], ["C", 0.3333, 0.1667, 0.1823], ["C", 0.5, 0.5, 0.1823], ["C", 0.6667, 0.8333, 0.1823], ["C", 0.5, 1.0, 0.1823], ["C", 0.6667, 0.3333, 0.1823], ["C", 0.8333, 0.6667, 0.1823], ["C", 0.8333, 0.1667, 0.1823], ["Si", 1.0, 0.5, 0.2245], ["Si", 0.1667, 0.8333, 0.2245], ["Si", 0.0, 0.0, 0.2245], ["Si", 0.1667, 0.3333, 0.2245], ["Si", 0.3333, 0.6667, 0.2245], ["Si", 0.3333, 0.1667, 0.2245], ["Si", 0.5, 0.5, 0.2245], ["Si", 0.6667, 0.8333, 0.2245], ["Si", 0.5, 1.0, 0.2245], ["Si", 0.6667, 0.3333, 0.2245], ["Si", 0.8333, 0.6667, 0.2245], ["Si", 0.8333, 0.1667, 0.2245], ["C", 0.1667, 0.6667, 0.2386], ["C", 0.3333, 0.0, 0.2386], ["C", 0.1667, 0.1667, 0.2386], ["C", 0.3333, 0.5, 0.2386], ["C", 0.5, 0.8333, 0.2386], ["C", 0.5, 0.3333, 0.2386], ["C", 0.6667, 0.6667, 0.2386], ["C", 0.8333, 0.0, 0.2386], ["C", 0.6667, 0.1667, 0.2386], ["C", 0.8333, 0.5, 0.2386], ["C", 0.0, 0.8333, 0.2386], ["C", 0.0, 0.3333, 0.2386], ["H", 0.1667, 0.6667, 0.2624], ["H", 0.3333, 0.0, 0.2624], ["H", 0.1667, 0.1667, 0.2624], ["H", 0.3333, 0.5, 0.2624], ["H", 0.5, 0.8333, 0.2624], ["H", 0.5, 0.3333, 0.2624], ["H", 0.6667, 0.6667, 0.2624], ["H", 0.8333, 0.0, 0.2624], ["H", 0.6667, 0.1667, 0.2624], ["H", 0.8333, 0.5, 0.2624], ["H", 0.0, 0.8333, 0.2624], ["H", 0.0, 0.3333, 0.2624], ["O", 0.9628, 0.1359, 0.8547], ["Al", 0.4782, 0.1986, 0.9389], ["O", 0.5768, 0.708, 0.7582], ["O", 0.6766, 0.1152, 0.7665], ["N", 0.3253, 0.1741, 0.6507], ["O", 0.1933, 0.2658, 0.8162], ["O", 0.684, 0.6214, 0.8164], ["O", 0.6853, 0.8391, 0.9648], ["O", 0.1547, 0.6756, 0.7068], ["O", 0.3272, 0.351, 0.7608], ["O", 0.5369, 0.7554, 0.8556], ["O", 0.6816, 0.0585, 0.8344], ["Hf", 0.5737, 0.7294, 0.8045], ["Al", 0.9731, 0.9423, 0.8981], ["Hf", 0.1126, 0.487, 0.933], ["N", 0.8233, 0.5161, 0.7012], ["O", 0.7307, 0.5937, 0.9121], ["O", 0.8301, 0.9731, 0.9094], ["Al", 0.6928, 0.0025, 0.6657], ["Al", 0.8114, 0.2852, 0.782], ["O", 0.6378, 0.0667, 0.896], ["Al", 0.1715, 0.214, 0.7415], ["N", 0.6625, 0.3451, 0.6503], ["Hf", 0.4937, 0.4958, 0.7371], ["O", 0.5182, 0.9823, 0.9632], ["O", 0.9845, 0.4291, 0.8571], ["Al", 0.3488, 0.3954, 0.8354], ["Hf", 0.8938, 0.7527, 0.8309], ["Al", 0.6261, 0.0565, 0.7295], ["O", 0.4702, 0.8492, 0.7959], ["Hf", 0.9913, 0.6866, 0.7245], ["O", 0.7909, 0.9008, 0.8172], ["Al", 0.4912, 0.1043, 0.8859], ["O", 0.0259, 0.691, 0.8553], ["O", 0.8687, 0.8446, 0.8675], ["O", 0.501, 0.3903, 0.847], ["N", 0.4582, 0.8668, 0.7249], ["O", 0.9948, 0.496, 0.9663], ["O", 0.8777, 0.5611, 0.8109], ["Hf", 0.528, 0.0688, 0.8113], ["N", 0.3624, 0.0111, 0.918], ["N", 0.3298, 0.4928, 0.7062], ["O", 0.2517, 0.5949, 0.7564], ["N", 0.5164, 0.0055, 0.6549], ["Al", 0.3933, 0.6175, 0.8799], ["O", 0.9668, 0.5494, 0.9142], ["O", 0.6353, 0.6706, 0.7047], ["O", 0.5017, 0.3685, 0.6983], ["O", 0.343, 0.0008, 0.7833], ["O", 0.2583, 0.4439, 0.863], ["Al", 0.5907, 0.4523, 0.8845], ["Al", 0.6829, 0.4488, 0.8238], ["O", 0.8371, 0.1564, 0.9638], ["Al", 0.9199, 0.5292, 0.8769], ["O", 0.1904, 0.8441, 0.9623], ["O", 0.1783, 0.8482, 0.6499], ["Al", 0.0279, 0.5653, 0.8278], ["Hf", 0.1454, 0.4765, 0.7183], ["O", 0.9995, 0.8497, 0.7062], ["O", 0.8298, 0.6739, 0.6461], ["O", 0.0054, 0.0036, 0.647], ["Hf", 0.3319, 0.8293, 0.6791], ["Hf", 0.137, 0.9982, 0.6771], ["O", 0.9708, 0.3319, 0.698], ["Al", 0.5952, 0.7976, 0.7214], ["Hf", 0.1876, 0.429, 0.7869], ["O", 0.1581, 0.3379, 0.9633], ["Al", 0.1599, 0.9579, 0.7805], ["Al", 0.7288, 0.3863, 0.7319], ["O", 0.0064, 0.514, 0.6456], ["Al", 0.0596, 0.3202, 0.8705], ["Hf", 0.6999, 0.0107, 0.9342], ["O", 0.3239, 0.1543, 0.9624], ["O", 0.6304, 0.4424, 0.7529], ["Hf", 0.359, 0.8249, 0.933], ["O", 0.6275, 0.295, 0.9628], ["O", 0.3196, 0.0021, 0.697], ["O", 0.6461, 0.2138, 0.7113], ["O", 0.4421, 0.0762, 0.849], ["O", 0.1834, 0.1758, 0.7037], ["O", 0.1143, 0.7905, 0.7619], ["Hf", 0.8585, 0.3763, 0.6713], ["O", 0.3964, 0.5344, 0.8083], ["O", 0.533, 0.8016, 0.9206], ["Hf", 0.6807, 0.5546, 0.6748], ["O", 0.4875, 0.5422, 0.8991], ["O", 0.6762, 0.851, 0.6478], ["O", 0.1337, 0.0973, 0.9123], ["O", 0.8214, 0.1712, 0.6484], ["O", 0.6712, 0.2896, 0.8066], ["O", 0.3057, 0.6561, 0.9638], ["Hf", 0.6105, 0.6586, 0.9352], ["Hf", 0.7314, 0.9552, 0.8619], ["N", 0.0384, 0.3038, 0.9109], ["O", 0.4968, 0.5022, 0.6473], ["O", 0.0835, 0.3138, 0.7485], ["O", 0.0178, 0.8322, 0.9198], ["O", 0.956, 0.266, 0.7986], ["O", 0.0258, 0.031, 0.963], ["O", 0.8185, 0.6636, 0.9643], ["O", 0.5344, 0.2812, 0.903], ["O", 0.7146, 0.9828, 0.7055], ["O", 0.8782, 0.4199, 0.7544], ["Al", 0.1842, 0.9858, 0.9365], ["O", 0.7469, 0.4781, 0.8632], ["Hf", 0.4917, 0.1818, 0.6758], ["Hf", 0.3141, 0.356, 0.674], ["Hf", 0.3256, 0.805, 0.7629], ["O", 0.2685, 0.6463, 0.9042], ["O", 0.5, 0.5105, 0.9645], ["O", 0.0918, 0.068, 0.7667], ["Hf", 0.9892, 0.0986, 0.8106], ["Al", 0.898, 0.6525, 0.9309], ["O", 0.3332, 0.6915, 0.649], ["Al", 0.0678, 0.1866, 0.937], ["O", 0.0582, 0.9311, 0.8137], ["O", 0.1677, 0.5805, 0.8083], ["O", 0.1668, 0.3434, 0.6462]]}, "structure_after_r2scan": {"lattice_angstrom": [[9.228, 5.328, 0.0], [-9.228, 5.328, 0.0], [0.0, 0.0, 44.861]], "sites_fractional": [["Si", 0.001, 0.5034, 0.6092], ["Si", 0.1678, 0.8341, 0.6118], ["Si", 0.0004, 0.0014, 0.6106], ["Si", 0.1651, 0.3344, 0.6097], ["Si", 0.3338, 0.6699, 0.6118], ["Si", 0.3313, 0.1677, 0.6117], ["Si", 0.499, 0.5008, 0.6099], ["Si", 0.6677, 0.8337, 0.6109], ["Si", 0.5028, 0.9999, 0.6136], ["Si", 0.6654, 0.3355, 0.6115], ["Si", 0.8342, 0.6685, 0.6097], ["Si", 0.8322, 0.1671, 0.6103], ["C", 0.1682, 0.6695, 0.5969], ["C", 0.3355, 0.0009, 0.5985], ["C", 0.1663, 0.1677, 0.5965], ["C", 0.3332, 0.5031, 0.5971], ["C", 0.5009, 0.8347, 0.5975], ["C", 0.4986, 0.3338, 0.5969], ["C", 0.6662, 0.6675, 0.5967], ["C", 0.834, 0.0015, 0.5969], ["C", 0.6654, 0.1673, 0.5976], ["C", 0.8327, 0.5009, 0.5963], ["C", 0.0021, 0.8348, 0.5971], ["C", 0.9982, 0.3337, 0.5966], ["Si", 0.1672, 0.6677, 0.5548], ["Si", 0.3342, 0.0001, 0.5556], ["Si", 0.1668, 0.1667, 0.5548], ["Si", 0.3335, 0.501, 0.5549], ["Si", 0.4999, 0.8339, 0.5553], ["Si", 0.4996, 0.333, 0.5549], ["Si", 0.6662, 0.6667, 0.5547], ["Si", 0.8335, 0.0004, 0.5548], ["Si", 0.6657, 0.1663, 0.5552], ["Si", 0.8327, 0.4998, 0.5546], ["Si", 0.0009, 0.8335, 0.5549], ["Si", 0.9992, 0.3327, 0.5546], ["C", 0.1667, 0.5, 0.5408], ["C", 0.3333, 0.8333, 0.5408], ["C", 0.1667, 1.0, 0.5408], ["C", 0.3333, 0.3333, 0.5408], ["C", 0.5, 0.6667, 0.5408], ["C", 0.5, 0.1667, 0.5408], ["C", 0.6667, 0.5, 0.5408], ["C", 0.8333, 0.8333, 0.5408], ["C", 0.6667, 1.0, 0.5408], ["C", 0.8333, 0.3333, 0.5408], ["C", 0.0, 0.6667, 0.5408], ["C", 0.0, 0.1667, 0.5408], ["Si", 0.1667, 0.5, 0.4986], ["Si", 0.3333, 0.8333, 0.4986], ["Si", 0.1667, 1.0, 0.4986], ["Si", 0.3333, 0.3333, 0.4986], ["Si", 0.5, 0.6667, 0.4986], ["Si", 0.5, 0.1667, 0.4986], ["Si", 0.6667, 0.5, 0.4986], ["Si", 0.8333, 0.8333, 0.4986], ["Si", 0.6667, 1.0, 0.4986], ["Si", 0.8333, 0.3333, 0.4986], ["Si", 0.0, 0.6667, 0.4986], ["Si", 0.0, 0.1667, 0.4986], ["C", 0.1667, 0.6667, 0.4846], ["C", 0.3333, 0.0, 0.4846], ["C", 0.1667, 0.1667, 0.4846], ["C", 0.3333, 0.5, 0.4846], ["C", 0.5, 0.8333, 0.4846], ["C", 0.5, 0.3333, 0.4846], ["C", 0.6667, 0.6667, 0.4846], ["C", 0.8333, 0.0, 0.4846], ["C", 0.6667, 0.1667, 0.4846], ["C", 0.8333, 0.5, 0.4846], ["C", 0.0, 0.8333, 0.4846], ["C", 0.0, 0.3333, 0.4846], ["Si", 0.1667, 0.6667, 0.4425], ["Si", 0.3333, 0.0, 0.4425], ["Si", 0.1667, 0.1667, 0.4425], ["Si", 0.3333, 0.5, 0.4425], ["Si", 0.5, 0.8333, 0.4425], ["Si", 0.5, 0.3333, 0.4425], ["Si", 0.6667, 0.6667, 0.4425], ["Si", 0.8333, 0.0, 0.4425], ["Si", 0.6667, 0.1667, 0.4425], ["Si", 0.8333, 0.5, 0.4425], ["Si", 0.0, 0.8333, 0.4425], ["Si", 0.0, 0.3333, 0.4425], ["C", 1.0, 0.5, 0.4286], ["C", 0.1667, 0.8333, 0.4286], ["C", 0.0, 0.0, 0.4286], ["C", 0.1667, 0.3333, 0.4286], ["C", 0.3333, 0.6667, 0.4286], ["C", 0.3333, 0.1667, 0.4286], ["C", 0.5, 0.5, 0.4286], ["C", 0.6667, 0.8333, 0.4286], ["C", 0.5, 1.0, 0.4286], ["C", 0.6667, 0.3333, 0.4286], ["C", 0.8333, 0.6667, 0.4286], ["C", 0.8333, 0.1667, 0.4286], ["Si", 1.0, 0.5, 0.3864], ["Si", 0.1667, 0.8333, 0.3864], ["Si", 0.0, 0.0, 0.3864], ["Si", 0.1667, 0.3333, 0.3864], ["Si", 0.3333, 0.6667, 0.3864], ["Si", 0.3333, 0.1667, 0.3864], ["Si", 0.5, 0.5, 0.3864], ["Si", 0.6667, 0.8333, 0.3864], ["Si", 0.5, 1.0, 0.3864], ["Si", 0.6667, 0.3333, 0.3864], ["Si", 0.8333, 0.6667, 0.3864], ["Si", 0.8333, 0.1667, 0.3864], ["C", 0.1667, 0.6667, 0.3723], ["C", 0.3333, 0.0, 0.3723], ["C", 0.1667, 0.1667, 0.3723], ["C", 0.3333, 0.5, 0.3723], ["C", 0.5, 0.8333, 0.3723], ["C", 0.5, 0.3333, 0.3723], ["C", 0.6667, 0.6667, 0.3723], ["C", 0.8333, 0.0, 0.3723], ["C", 0.6667, 0.1667, 0.3723], ["C", 0.8333, 0.5, 0.3723], ["C", 0.0, 0.8333, 0.3723], ["C", 0.0, 0.3333, 0.3723], ["H", 0.1667, 0.6667, 0.3485], ["H", 0.3333, 0.0, 0.3485], ["H", 0.1667, 0.1667, 0.3485], ["H", 0.3333, 0.5, 0.3485], ["H", 0.5, 0.8333, 0.3485], ["H", 0.5, 0.3333, 0.3485], ["H", 0.6667, 0.6667, 0.3485], ["H", 0.8333, 0.0, 0.3485], ["H", 0.6667, 0.1667, 0.3485], ["H", 0.8333, 0.5, 0.3485], ["H", 0.0, 0.8333, 0.3485], ["H", 0.0, 0.3333, 0.3485], ["Si", 0.9954, 0.5013, 0.0007], ["Si", 0.1718, 0.8326, 0.9997], ["Si", 0.0016, 0.0032, 0.9992], ["Si", 0.1662, 0.332, 0.0002], ["Si", 0.3266, 0.6599, 0.0008], ["Si", 0.3318, 0.1631, 0.9992], ["Si", 0.4993, 0.4997, 0.0005], ["Si", 0.6708, 0.8319, 0.0016], ["Si", 0.5054, 0.9946, 1.0], ["Si", 0.6584, 0.324, 0.9984], ["Si", 0.8304, 0.6645, 0.0007], ["Si", 0.8342, 0.1657, 0.0001], ["C", 0.1643, 0.6654, 0.0148], ["C", 0.3379, 0.9996, 0.0132], ["C", 0.1682, 0.1664, 0.0138], ["C", 0.3318, 0.4973, 0.0141], ["C", 0.4985, 0.8267, 0.0138], ["C", 0.4968, 0.3308, 0.0132], ["C", 0.6662, 0.6647, 0.015], ["C", 0.8353, 0.0005, 0.0145], ["C", 0.667, 0.1638, 0.0138], ["C", 0.8264, 0.4947, 0.0135], ["C", 0.0021, 0.8337, 0.0123], ["C", 0.9999, 0.3344, 0.0134], ["Si", 0.1661, 0.6666, 0.0564], ["Si", 0.3345, 0.0002, 0.0558], ["Si", 0.1673, 0.1668, 0.056], ["Si", 0.3329, 0.4994, 0.0562], ["Si", 0.4995, 0.832, 0.0562], ["Si", 0.4992, 0.3327, 0.0557], ["Si", 0.6665, 0.6662, 0.0566], ["Si", 0.834, 0.0003, 0.0563], ["Si", 0.6666, 0.1662, 0.0559], ["Si", 0.8313, 0.4984, 0.0558], ["Si", 0.0006, 0.8337, 0.0555], ["Si", 0.9998, 0.3335, 0.0559], ["C", 0.1667, 0.5, 0.07], ["C", 0.3333, 0.8333, 0.07], ["C", 0.1667, 1.0, 0.07], ["C", 0.3333, 0.3333, 0.07], ["C", 0.5, 0.6667, 0.07], ["C", 0.5, 0.1667, 0.07], ["C", 0.6667, 0.5, 0.07], ["C", 0.8333, 0.8333, 0.07], ["C", 0.6667, 1.0, 0.07], ["C", 0.8333, 0.3333, 0.07], ["C", 0.0, 0.6667, 0.07], ["C", 0.0, 0.1667, 0.07], ["Si", 0.1667, 0.5, 0.1123], ["Si", 0.3333, 0.8333, 0.1123], ["Si", 0.1667, 1.0, 0.1123], ["Si", 0.3333, 0.3333, 0.1123], ["Si", 0.5, 0.6667, 0.1123], ["Si", 0.5, 0.1667, 0.1123], ["Si", 0.6667, 0.5, 0.1123], ["Si", 0.8333, 0.8333, 0.1123], ["Si", 0.6667, 1.0, 0.1123], ["Si", 0.8333, 0.3333, 0.1123], ["Si", 0.0, 0.6667, 0.1123], ["Si", 0.0, 0.1667, 0.1123], ["C", 0.1667, 0.6667, 0.1263], ["C", 0.3333, 0.0, 0.1263], ["C", 0.1667, 0.1667, 0.1263], ["C", 0.3333, 0.5, 0.1263], ["C", 0.5, 0.8333, 0.1263], ["C", 0.5, 0.3333, 0.1263], ["C", 0.6667, 0.6667, 0.1263], ["C", 0.8333, 0.0, 0.1263], ["C", 0.6667, 0.1667, 0.1263], ["C", 0.8333, 0.5, 0.1263], ["C", 0.0, 0.8333, 0.1263], ["C", 0.0, 0.3333, 0.1263], ["Si", 0.1667, 0.6667, 0.1684], ["Si", 0.3333, 0.0, 0.1684], ["Si", 0.1667, 0.1667, 0.1684], ["Si", 0.3333, 0.5, 0.1684], ["Si", 0.5, 0.8333, 0.1684], ["Si", 0.5, 0.3333, 0.1684], ["Si", 0.6667, 0.6667, 0.1684], ["Si", 0.8333, 0.0, 0.1684], ["Si", 0.6667, 0.1667, 0.1684], ["Si", 0.8333, 0.5, 0.1684], ["Si", 0.0, 0.8333, 0.1684], ["Si", 0.0, 0.3333, 0.1684], ["C", 1.0, 0.5, 0.1823], ["C", 0.1667, 0.8333, 0.1823], ["C", 0.0, 0.0, 0.1823], ["C", 0.1667, 0.3333, 0.1823], ["C", 0.3333, 0.6667, 0.1823], ["C", 0.3333, 0.1667, 0.1823], ["C", 0.5, 0.5, 0.1823], ["C", 0.6667, 0.8333, 0.1823], ["C", 0.5, 1.0, 0.1823], ["C", 0.6667, 0.3333, 0.1823], ["C", 0.8333, 0.6667, 0.1823], ["C", 0.8333, 0.1667, 0.1823], ["Si", 1.0, 0.5, 0.2245], ["Si", 0.1667, 0.8333, 0.2245], ["Si", 0.0, 0.0, 0.2245], ["Si", 0.1667, 0.3333, 0.2245], ["Si", 0.3333, 0.6667, 0.2245], ["Si", 0.3333, 0.1667, 0.2245], ["Si", 0.5, 0.5, 0.2245], ["Si", 0.6667, 0.8333, 0.2245], ["Si", 0.5, 1.0, 0.2245], ["Si", 0.6667, 0.3333, 0.2245], ["Si", 0.8333, 0.6667, 0.2245], ["Si", 0.8333, 0.1667, 0.2245], ["C", 0.1667, 0.6667, 0.2386], ["C", 0.3333, 0.0, 0.2386], ["C", 0.1667, 0.1667, 0.2386], ["C", 0.3333, 0.5, 0.2386], ["C", 0.5, 0.8333, 0.2386], ["C", 0.5, 0.3333, 0.2386], ["C", 0.6667, 0.6667, 0.2386], ["C", 0.8333, 0.0, 0.2386], ["C", 0.6667, 0.1667, 0.2386], ["C", 0.8333, 0.5, 0.2386], ["C", 0.0, 0.8333, 0.2386], ["C", 0.0, 0.3333, 0.2386], ["H", 0.1667, 0.6667, 0.2624], ["H", 0.3333, 0.0, 0.2624], ["H", 0.1667, 0.1667, 0.2624], ["H", 0.3333, 0.5, 0.2624], ["H", 0.5, 0.8333, 0.2624], ["H", 0.5, 0.3333, 0.2624], ["H", 0.6667, 0.6667, 0.2624], ["H", 0.8333, 0.0, 0.2624], ["H", 0.6667, 0.1667, 0.2624], ["H", 0.8333, 0.5, 0.2624], ["H", 0.0, 0.8333, 0.2624], ["H", 0.0, 0.3333, 0.2624], ["O", 0.9689, 0.1243, 0.8548], ["Al", 0.4819, 0.186, 0.9387], ["O", 0.5795, 0.6955, 0.7583], ["O", 0.6811, 0.1029, 0.7665], ["N", 0.3259, 0.1664, 0.6504], ["O", 0.1994, 0.2524, 0.816], ["O", 0.6918, 0.6076, 0.8155], ["O", 0.6895, 0.8347, 0.9652], ["O", 0.1527, 0.6614, 0.7058], ["O", 0.3283, 0.3373, 0.7602], ["O", 0.5429, 0.7414, 0.8559], ["O", 0.6903, 0.0433, 0.8338], ["Hf", 0.58, 0.7155, 0.8046], ["Al", 0.9695, 0.9117, 0.9004], ["Hf", 0.1154, 0.4734, 0.9328], ["N", 0.8223, 0.5034, 0.7013], ["O", 0.7405, 0.5652, 0.9144], ["O", 0.8263, 0.9434, 0.9106], ["Al", 0.6897, 0.9934, 0.6655], ["Al", 0.817, 0.2724, 0.782], ["O", 0.646, 0.0506, 0.8953], ["Al", 0.1723, 0.1995, 0.7412], ["N", 0.6625, 0.3379, 0.6502], ["Hf", 0.4956, 0.4834, 0.7367], ["O", 0.5229, 0.9772, 0.963], ["O", 0.9997, 0.4214, 0.8556], ["Al", 0.3578, 0.3803, 0.835], ["Hf", 0.8997, 0.7389, 0.831], ["Al", 0.6222, 0.0424, 0.73], ["O", 0.4774, 0.836, 0.7967], ["Hf", 0.9923, 0.6734, 0.7245], ["O", 0.7967, 0.8852, 0.8175], ["Al", 0.4982, 0.0885, 0.8857], ["O", 0.0389, 0.6826, 0.8543], ["O", 0.8739, 0.8277, 0.868], ["O", 0.5111, 0.3777, 0.847], ["N", 0.4546, 0.8528, 0.7267], ["O", 0.9899, 0.516, 0.9642], ["O", 0.8869, 0.5489, 0.8106], ["Hf", 0.5349, 0.0537, 0.8113], ["N", 0.3685, 0.996, 0.9175], ["N", 0.3318, 0.4836, 0.7056], ["O", 0.2567, 0.5783, 0.7554], ["N", 0.5148, 0.9987, 0.6543], ["Al", 0.404, 0.602, 0.8805], ["O", 0.9756, 0.5286, 0.9122], ["O", 0.6337, 0.6597, 0.7047], ["O", 0.5008, 0.3589, 0.698], ["O", 0.3463, 0.9851, 0.7842], ["O", 0.27, 0.4298, 0.8631], ["Al", 0.604, 0.4395, 0.8852], ["Al", 0.6905, 0.4361, 0.8237], ["O", 0.8329, 0.1574, 0.9635], ["Al", 0.9322, 0.5208, 0.8754], ["O", 0.198, 0.8405, 0.963], ["O", 0.1774, 0.8407, 0.6494], ["Al", 0.0422, 0.5591, 0.8266], ["Hf", 0.1466, 0.4637, 0.7179], ["O", 0.001, 0.8342, 0.7053], ["O", 0.8272, 0.6668, 0.6459], ["O", 0.0064, 0.9987, 0.6468], ["Hf", 0.328, 0.8193, 0.6788], ["Hf", 0.1356, 0.9889, 0.6766], ["O", 0.9742, 0.3192, 0.697], ["Al", 0.5912, 0.7844, 0.7217], ["Hf", 0.1937, 0.4156, 0.7863], ["O", 0.1604, 0.3317, 0.9632], ["Al", 0.1645, 0.9453, 0.7806], ["Al", 0.7309, 0.3733, 0.7323], ["O", 0.0011, 0.5041, 0.6455], ["Al", 0.0698, 0.3091, 0.87], ["Hf", 0.7085, 0.0023, 0.9348], ["O", 0.3254, 0.1473, 0.9615], ["O", 0.6301, 0.4276, 0.7528], ["Hf", 0.3676, 0.8106, 0.9331], ["O", 0.6281, 0.2927, 0.9627], ["O", 0.3195, 0.9934, 0.6964], ["O", 0.6455, 0.2013, 0.7115], ["O", 0.448, 0.0578, 0.849], ["O", 0.1833, 0.1653, 0.7032], ["O", 0.1162, 0.7771, 0.762], ["Hf", 0.8583, 0.3646, 0.6716], ["O", 0.4033, 0.5191, 0.8079], ["O", 0.538, 0.7901, 0.9213], ["Hf", 0.6815, 0.5458, 0.6747], ["O", 0.5088, 0.537, 0.899], ["O", 0.6749, 0.8448, 0.6471], ["O", 0.1328, 0.0712, 0.9124], ["O", 0.8188, 0.1626, 0.648], ["O", 0.6779, 0.2763, 0.8068], ["O", 0.3016, 0.6464, 0.9642], ["Hf", 0.633, 0.654, 0.9356], ["Hf", 0.7361, 0.9408, 0.8625], ["N", 0.0496, 0.2906, 0.9106], ["O", 0.497, 0.4955, 0.6471], ["O", 0.0863, 0.3006, 0.7482], ["O", 0.0204, 0.8042, 0.9214], ["O", 0.9631, 0.255, 0.7984], ["O", 0.0184, 0.0277, 0.9631], ["O", 0.8168, 0.6604, 0.9643], ["O", 0.5416, 0.2646, 0.9025], ["O", 0.7073, 0.9685, 0.705], ["O", 0.8817, 0.4063, 0.7541], ["Al", 0.1919, 0.9649, 0.935], ["O", 0.7586, 0.471, 0.8626], ["Hf", 0.4914, 0.1743, 0.6759], ["Hf", 0.3141, 0.3472, 0.6732], ["Hf", 0.3235, 0.7842, 0.7654], ["O", 0.2751, 0.6253, 0.9048], ["O", 0.5036, 0.512, 0.964], ["O", 0.0959, 0.054, 0.7663], ["Hf", 0.9937, 0.0854, 0.8112], ["Al", 0.907, 0.6187, 0.9352], ["O", 0.3319, 0.6859, 0.6483], ["Al", 0.0844, 0.1774, 0.9366], ["O", 0.0623, 0.9189, 0.8137], ["O", 0.1828, 0.5821, 0.806], ["O", 0.1687, 0.3388, 0.6458]]}, "definitions": "The barrier for holes is the channel's valence edge less the insulator's, and that for electrons is the insulator's conduction edge less the channel's. By our own rule, the glass's valence edge passes over one filled level for every 20 anions, which in oxides usually puts it 0.2 to 0.7 eV under the highest, and with nitrogen can put it further. Its conduction edge passes over up to as many empty levels that are spread over fewer than ten atoms.", "run_times": ["r²SCAN and HSE06 on the channel's crystal (8 atoms): 8 s on 16 vCPUs (Intel Xeon).", "melt, quench and vibrations of the glass with PET-MAD, 6 runs (112 atoms): 1,191 to 1,265 s each on 4 vCPUs (Intel Xeon).", "r²SCAN relaxation of the glass in the DFT code, 6 runs (112 atoms): 150 to 450 s each on 16 vCPUs (AMD EPYC).", "levels of the glass in the DFT code, once with HSE06 and twice with dielectric-dependent PBE0, 6 runs (112 atoms): 351 to 1,227 s each on 16 vCPUs (AMD EPYC, Intel Xeon).", "melt and quench of the insulator on the channel with PET-MAD, 10 runs (286 atoms): 765 to 1,638 s each on 16 vCPUs (AMD EPYC, Intel Xeon).", "r²SCAN relaxation of the stack in the DFT code, 10 runs (382 atoms): 304 to 723 s each on 16 vCPUs (Intel Xeon)."]}